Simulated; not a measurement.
{"formula": "Ag3NbBr2Cl6", "space_group": "C2/m", "property": "effective masses", "method": {"name": "r²SCAN+rVV10 without spin–orbit coupling or phonons, as the bare bands' conductivity masses, averaged over each edge's carriers at 300 K", "program": "The DFT code and BoltzTraP2 26.3.1", "known_error": "In our tests against HSE06 with spin–orbit coupling, r²SCAN's mean masses were 8% off for the electrons of 12 semiconductors and 13% off for the holes of nine, which were mostly too light."}, "notes": ["A carrier's mass is the harmonic mean over directions.", "The distance to the next band is the least at one k-point, among the states within 0.1 eV of the edge.", "Coordinates of k are in the reciprocal axes of the conventional cell.", "The remaining notes are on the crystal's structure and ground state.", "r²SCAN+rVV10 puts Cu's and Ag's filled d levels too high, so such a compound's gap is typically 1 to 2 eV too narrow, and can close."], "structure": {"cell": {"a": 14.436, "b": 7.297, "c": 5.741, "beta": 94.52}, "sites": [["Ag", "2a", 0, 0, 0], ["Ag", "4f", 0.25, 0.25, 0.5], ["Nb", "2d", 0, 0.5, 0.5], ["Br", "4i", 0.1797, 0, 0.2152], ["Cl", "4i", 0.3759, 0, 0.7452], ["Cl", "8j", 0.0771, 0.2679, 0.7329]], "relaxed_in": "r²SCAN+rVV10", "starting_structure": "a calculated one from the Alexandria database"}, "values": {"electron_mass_mₑ": 2.3, "electron_masses_by_direction_mₑ": {"along b": 1.8, "at 13° from the normal to the ab plane": 2.3, "at 13° from a": 3.2}, "electron_density_of_states_mass_mₑ": 5.8, "effective_density_of_conduction_states_at_300_K_per_cm3": 3.5e+20, "conduction_bottom_at": "zone-boundary point k = (1, 0, −0.5)", "distance_to_the_next_conduction_band_eV": 0.0, "hole_mass_mₑ": 1.0, "hole_masses_by_direction_mₑ": {"at 9° from the normal to the bc plane": 0.52, "along b": 1.4, "at 9° from c": 2.8}, "hole_density_of_states_mass_mₑ": 2.6, "effective_density_of_valence_states_at_300_K_per_cm3": 1e+20, "valence_top_at": "zone-boundary point k = (0.5, 0.5, 0)", "distance_to_the_next_valence_band_eV": 0.01}, "ground_state": {"method": "r²SCAN+rVV10", "program": "dft", "energy_above_hull_meV_per_atom": 30, "magnetic_order": "none"}, "notes_on_the_results": {"notes": ["The valence band comes within 0.02 eV of its top at the zone-boundary point k = (1, 0, −0.5) too."]}, "run_times": {"this_property": ["r²SCAN+rVV10 single point with band energies, 6 runs (12 atoms, 90 k-points): from 13 s (bands at 21 k-points) to 32 s (bands at 320 k-points) on 16 vCPUs (Intel Xeon), summing to 2.0 min.", "r²SCAN+rVV10 single point with band energies (12 atoms, 90 k-points, bands at 1 k-point): 17 s on 4 vCPUs (Intel Xeon).", "BoltzTraP2, band interpolation and Boltzmann transport (12 atoms, 5 bands, 586 irreducible k-points): 30 s on 4 vCPUs (AMD EPYC).", "Together these used 35 vCPU-minutes."]}}